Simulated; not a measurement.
{"formula": "Ba2CaAg", "space_group": "P4mm", "property": "Bader charges", "method": {"name": "r²SCAN, with Bader's analysis of the density", "program": "our DFT code", "known_error": "In our tests on over 100 crystals, our DFT code's and VASP's mean charges of an element differed by 0.01 e in the median, and by about 0.3 e at most, in perchlorates, where our DFT code's match a calculation with all the electrons."}, "notes": ["Sites are numbered by element in the order of the structure's list, and are given only where an element's atoms differ by 0.05 e or more.", "A Bader charge is not an oxidation state: in a salt it's usually smaller, and in an alloy it also counts how the atoms share the space.", "Our own script averages the atoms' charges, and gives any maximum of the density on a bond between two like atoms of a non-metal or metalloid to those atoms.", "Electrons between the atoms, as in an electride, count as an atom's unless the density has a maximum there."], "caution": "The crystal's structure or ground state is in some doubt; see the notes after the results.", "values": {"mean_charges_e": {"Ba": 0.49, "Ca": 0.73, "Ag": -1.7}, "charges_of_unlike_sites_e": {"Ba1": 0.74, "Ba2": 0.23}, "mean_basin_volumes_Å3": {"Ba": 47.9, "Ca": 30.6, "Ag": 46.4}}, "structure": {"cell": {"a": 4.011, "c": 10.73}, "sites": [["Ba", "1a", 0, 0, 0], ["Ba", "1b", 0.5, 0.5, 0.3527], ["Ca", "1a", 0, 0, 0.6578], ["Ag", "1b", 0.5, 0.5, 0.7996]], "relaxed_in": "r²SCAN", "starting_structure": "a calculated one from the Alexandria database"}, "ground_state": {"method": "r²SCAN", "program": "our DFT code", "energy_above_hull_meV_per_atom": 38, "magnetic_order": "none"}, "notes_on_the_results": {"notes": ["The remaining notes are on the crystal's structure and ground state.", "No moments are counted, by the atomic spheres and the net moment, but the run that gives the ground state's energy is spin-polarised, which the real crystal may not be. Its spin density's absolute value adds up to 0.35 μB per atom. Other results here may be for a state without spin."]}, "run_times": {"this_property": ["Our DFT code, r²SCAN single point with Bader charges, 2 runs (4 atoms, 1,296 k-points, spin-polarised): 3.3 to 5.2 min each on 4 vCPUs (Intel Xeon)."]}}